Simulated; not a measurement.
{"material": "ScPt₃ on AlGaAs₂(001)", "family": "metallic compounds on III–V and II–VI semiconductors", "design": {"semiconductor": "AlGaAs2", "face": "(001)", "contact": "ScPt3"}, "name": "ScPt₃ on AlGaAs₂(001)", "semiconductor": "AlGaAs2", "semiconductor_face": "(001)", "contact": "ScPt3", "contact_structure": "relaxed from COD 1523300", "contact_space_group": "Pm-3m", "spin": "none, so any magnetic order is left out", "terminating_element": null, "segregated_element": null, "method": "Periodic cells of alternating semiconductor and contact, each with two interfaces and its own orientation of the contact, which takes the strain. The learned potential PET-MAD chose each cell's endings and arrangement. Our DFT code then relaxed all but the semiconductor's middle in r²SCAN (PAW, 480 eV). A barrier joins r²SCAN's Fermi level to the bulk's HSE06 band edges through the electrostatic potential in that middle, with spin–orbit coupling in the valence edge. It and the interface energy are means of the cell's two interfaces. The interface energy is against the bulk semiconductor and the strained contact, whose strain energy is the learned potential's, at the chemical potentials given, which are in the middle of any range that is left free, and against the pure element for any added atoms. That with no reservoir has each cell at the potentials that favour it least, of those that the two crystals allow with the difference between the two mixed elements held as given. A relaxation has settled once its forces are under 0.12 eV/Å and the next step promises under 0.03 eV, or once they are under 0.35 eV/Å and two steps have gained under 0.03 eV.", "check_against_measurements": {"summary": "This method failed its comparison with measurements on such contacts. Against 47 published barriers of cleanly laid contacts on III–V crystals, nearly all pure metals and two on an antimony-covered face, it was 0.30 eV off (root mean square), and 0.19 eV too low on average. The difference between two contacts on one crystal was 0.22 eV off, which is worse than the 0.17 eV of predicting none, though the difference between two semiconductors under one metal did beat that. These compounds, the ordered alloys and interface energies are unchecked. So these values are this method's, and aren't known to be a real contact's.", "properties": {}}, "notes": ["with one cell, the barrier is that of the arrangement found, and another search could give a different one", "arsenic's chemical potential is against its layers as r²SCAN relaxed them, which lie much further apart than in grey arsenic", "every interface is clean and at 0 K; the search lets the outer 3 to 4 Å of each crystal mix, which for a reactive metal can take up most or all of the contact, as that may be only 11 Å thick", "the search is short and can miss the lowest arrangement, and the barriers have no image lowering or band bending", "the k-mesh is shifted to leave out the zone's centre, so states at a band's very edge aren't sampled; a negative barrier means that the Fermi level lies in the band, and its size is rough", "VASP supplied the band edges' small steps from the k-mesh to the true extrema, and the spin–orbit shift", "the two mixed elements' chemical potentials differ as the energies of formation of AlAs and GaAs do, or as nearly as the contact allows", "AlGaAs₂ is an ordered crystal, which stands for the alloy with equal parts", "a parent compound's calculated gap is 0.2 to 0.4 eV too narrow, so this crystal's is probably narrower than the real alloy's"], "caution": "Some of these results are doubtful; see the notes after them.", "electron_barrier_eV": 0.47, "hole_barrier_eV": 1.27, "hse06_band_gap_eV": 1.74, "interface_energy_J_per_m2": 0.38, "interface_energy_with_no_reservoir_J_per_m2": 1.36, "values_are": "means over the cells", "cells_without_a_result": 0, "barrier_standard_error_eV": 0.14, "barrier_standard_error_is": "from the 0.14 eV by which such a contact's cells usually scatter", "chemical_potentials_against_the_elements_eV": {"Al": -0.79, "Ga": -0.45, "As": -0.45, "Sc": -2.26, "Pt": -0.75}, "cells": [{"contact_face": "(100)", "contact_strains_percent": [0.9, 0.9], "area_angstrom2": 64.5, "formula": "Al16As36Ga16Pt40Sc16", "electron_barrier_eV": 0.47, "hole_barrier_eV": 1.27, "interface_energy_J_per_m2": 0.38, "k_mesh": [4, 4, 1], "largest_force_eV_per_angstrom": 0.038, "relaxation_settled": true, "thickest_mixed_layer_angstrom": 0.0, "contact_atoms": 56, "contact_atoms_over_3.6_angstrom_from_the_semiconductors": 40, "structure_from_the_learned_potential": {"lattice_angstrom": [[8.029, 0.0, 0.0], [0.0, 8.029, 0.0], [2.001, 1.985, 38.171]], "species": ["Pt", "Pt", "Pt", "Pt", "Pt", "Pt", "Pt", "Pt", "Sc", "Sc", "Sc", "Sc", "Pt", "Pt", "Pt", "Pt", "As", "As", "As", "As", "Al", "Al", "Al", "Al", "As", "As", "As", "As", "Ga", "Ga", "Ga", "Ga", "As", "As", "As", "As", "Al", "Al", "Al", "Al", "As", "As", "As", "As", "Ga", "Ga", "Ga", "Ga", "As", "As", "As", "As", "Al", "Al", "Al", "Al", "As", "As", "As", "As", "Ga", "Ga", "Ga", "Ga", "As", "As", "As", "As", "Al", "Al", "Al", "Al", "As", "As", "As", "As", "Ga", "Ga", "Ga", "Ga", "As", "As", "As", "As", "Pt", "Pt", "Pt", "Pt", "Sc", "Sc", "Sc", "Sc", "Pt", "Pt", "Pt", "Pt", "Pt", "Pt", "Pt", "Pt", "Sc", "Sc", "Sc", "Sc", "Pt", "Pt", "Pt", "Pt", "Pt", "Pt", "Pt", "Pt", "Pt", "Pt", "Pt", "Pt", "Sc", "Sc", "Sc", "Sc", "Pt", "Pt", "Pt", "Pt"], "cartesian_positions_angstrom": [[4.019, 2.015, -15.14], [0.005, 6.03, -15.14], [0.005, 2.015, -15.14], [4.019, 6.03, -15.14], [2.013, 4.021, -15.098], [6.028, 8.036, -15.098], [6.028, 4.021, -15.098], [2.013, 8.036, -15.098], [6.027, 6.028, -13.291], [2.01, 6.028, -13.291], [2.013, 2.014, -13.291], [6.025, 2.014, -13.291], [0.003, 4.019, -13.08], [4.018, 4.02, -13.08], [4.018, 8.034, -13.08], [0.003, 8.034, -13.08], [6.028, 4.02, -11.415], [2.014, 4.02, -11.415], [2.014, 8.035, -11.415], [6.029, 8.035, -11.415], [2.011, 6.027, -9.922], [6.025, 2.012, -9.922], [6.025, 6.026, -9.922], [2.011, 2.012, -9.922], [0.003, 2.011, -8.536], [0.003, 6.026, -8.536], [4.018, 6.027, -8.535], [4.018, 2.011, -8.536], [0.002, 4.019, -7.088], [0.002, 8.033, -7.088], [4.016, 4.019, -7.088], [4.016, 8.034, -7.088], [6.024, 0.0, -5.681], [6.024, 4.015, -5.681], [2.009, 0.0, -5.681], [2.009, 4.015, -5.681], [6.022, 6.022, -4.256], [6.022, 2.007, -4.256], [2.007, 6.022, -4.256], [2.007, 2.007, -4.256], [0.0, 6.022, -2.844], [0.0, 2.007, -2.844], [4.015, 6.022, -2.844], [4.015, 2.007, -2.844], [0.0, 0.0, -1.422], [0.0, 4.015, -1.422], [4.015, 0.0, -1.422], [4.015, 4.015, -1.422], [6.022, 0.0, 0.0], [6.022, 4.015, 0.0], [2.007, 0.0, 0.0], [2.007, 4.015, 0.0], [6.022, 6.022, 1.411], [6.022, 2.007, 1.411], [2.007, 6.022, 1.411], [2.007, 2.007, 1.411], [0.0, 6.022, 2.822], [0.0, 2.007, 2.822], [4.015, 6.022, 2.822], [4.015, 2.007, 2.822], [0.0, 0.0, 4.245], [0.0, 4.015, 4.245], [4.015, 0.0, 4.245], [4.015, 4.015, 4.245], [6.022, -0.004, 5.685], [6.022, 4.011, 5.685], [2.008, -0.004, 5.685], [2.008, 4.011, 5.685], [6.02, 6.018, 7.077], [6.02, 2.003, 7.077], [2.005, 6.018, 7.078], [2.005, 2.003, 7.078], [8.026, 6.013, 8.514], [4.012, 6.013, 8.514], [4.012, 1.998, 8.514], [8.026, 1.998, 8.514], [4.012, 8.02, 9.91], [8.026, 4.006, 9.91], [8.026, 8.02, 9.91], [4.012, 4.005, 9.91], [2.004, 8.019, 11.413], [6.019, 4.005, 11.413], [6.019, 8.019, 11.413], [2.004, 4.005, 11.413], [2.002, 1.997, 13.055], [6.016, 1.997, 13.055], [6.017, 6.012, 13.055], [2.001, 6.012, 13.055], [4.011, 4.001, 13.278], [8.025, 8.016, 13.278], [4.011, 8.014, 13.278], [8.025, 3.999, 13.278], [2.004, 8.016, 15.08], [6.019, 8.016, 15.08], [6.019, 4.001, 15.08], [2.005, 4.001, 15.08], [4.014, 1.993, 15.118], [8.028, 6.008, 15.118], [8.028, 1.994, 15.118], [4.014, 6.008, 15.118], [4.013, 3.999, 17.122], [4.013, 8.014, 17.122], [8.028, 3.999, 17.122], [8.028, 8.014, 17.122], [6.02, 6.008, 17.094], [6.02, 1.994, 17.094], [2.006, 6.008, 17.094], [2.006, 1.994, 17.094], [4.014, 6.008, 19.072], [4.014, 1.993, 19.072], [8.028, 6.008, 19.072], [8.028, 1.993, 19.072], [6.021, 4.001, 19.08], [6.021, 8.016, 19.079], [2.006, 4.001, 19.079], [2.006, 8.016, 19.08], [4.013, 3.998, 21.029], [4.014, 8.013, 21.029], [8.028, 3.998, 21.029], [8.028, 8.013, 21.029], [6.02, 6.008, 21.057], [6.02, 1.994, 21.057], [2.005, 6.008, 21.058], [2.005, 1.994, 21.057]]}, "structure_relaxed_in_r2scan": {"lattice_angstrom": [[8.029, 0.0, 0.0], [0.0, 8.029, 0.0], [2.005, 1.989, 38.139]], "species": ["Pt", "Pt", "Pt", "Pt", "Pt", "Pt", "Pt", "Pt", "Sc", "Sc", "Sc", "Sc", "Pt", "Pt", "Pt", "Pt", "As", "As", "As", "As", "Al", "Al", "Al", "Al", "As", "As", "As", "As", "Ga", "Ga", "Ga", "Ga", "As", "As", "As", "As", "Al", "Al", "Al", "Al", "As", "As", "As", "As", "Ga", "Ga", "Ga", "Ga", "As", "As", "As", "As", "Al", "Al", "Al", "Al", "As", "As", "As", "As", "Ga", "Ga", "Ga", "Ga", "As", "As", "As", "As", "Al", "Al", "Al", "Al", "As", "As", "As", "As", "Ga", "Ga", "Ga", "Ga", "As", "As", "As", "As", "Pt", "Pt", "Pt", "Pt", "Sc", "Sc", "Sc", "Sc", "Pt", "Pt", "Pt", "Pt", "Pt", "Pt", "Pt", "Pt", "Sc", "Sc", "Sc", "Sc", "Pt", "Pt", "Pt", "Pt", "Pt", "Pt", "Pt", "Pt", "Pt", "Pt", "Pt", "Pt", "Sc", "Sc", "Sc", "Sc", "Pt", "Pt", "Pt", "Pt"], "cartesian_positions_angstrom": [[4.016, 2.012, -15.122], [0.001, 6.027, -15.122], [0.001, 2.012, -15.122], [4.016, 6.027, -15.122], [2.009, 4.02, -15.077], [6.023, 8.034, -15.077], [6.023, 4.02, -15.077], [2.009, 8.034, -15.077], [6.024, 6.027, -13.291], [2.009, 6.027, -13.291], [2.009, 2.012, -13.291], [6.023, 2.012, -13.291], [0.002, 4.02, -13.077], [4.016, 4.02, -13.077], [4.016, 8.034, -13.077], [0.002, 8.034, -13.077], [6.024, 4.019, -11.394], [2.009, 4.019, -11.394], [2.009, 8.034, -11.394], [6.024, 8.034, -11.394], [2.009, 6.026, -9.941], [6.024, 2.011, -9.941], [6.024, 6.026, -9.941], [2.009, 2.011, -9.941], [0.001, 2.01, -8.53], [0.001, 6.025, -8.53], [4.016, 6.025, -8.53], [4.016, 2.01, -8.53], [0.001, 4.017, -7.106], [0.001, 8.032, -7.106], [4.016, 4.017, -7.106], [4.016, 8.032, -7.106], [6.023, 0.0, -5.676], [6.023, 4.015, -5.675], [2.008, 0.0, -5.676], [2.008, 4.015, -5.676], [6.022, 6.022, -4.256], [6.022, 2.007, -4.256], [2.007, 6.022, -4.256], [2.007, 2.007, -4.256], [0.0, 6.022, -2.844], [0.0, 2.007, -2.844], [4.015, 6.022, -2.844], [4.015, 2.007, -2.844], [0.0, 0.0, -1.422], [0.0, 4.015, -1.422], [4.015, 0.0, -1.422], [4.015, 4.015, -1.422], [6.022, 0.0, 0.0], [6.022, 4.015, 0.0], [2.007, 0.0, 0.0], [2.007, 4.015, 0.0], [6.022, 6.022, 1.411], [6.022, 2.007, 1.411], [2.007, 6.022, 1.411], [2.007, 2.007, 1.411], [0.0, 6.022, 2.822], [0.0, 2.007, 2.822], [4.015, 6.022, 2.822], [4.015, 2.007, 2.822], [0.0, 0.0, 4.245], [0.0, 4.015, 4.245], [4.015, 0.0, 4.245], [4.015, 4.015, 4.245], [6.022, -0.004, 5.672], [6.022, 4.011, 5.672], [2.007, -0.004, 5.672], [2.007, 4.011, 5.672], [6.021, 6.018, 7.095], [6.021, 2.003, 7.095], [2.006, 6.018, 7.095], [2.006, 2.003, 7.095], [8.028, 6.015, 8.513], [4.014, 6.015, 8.513], [4.013, 2.001, 8.513], [8.028, 2.001, 8.513], [4.014, 8.022, 9.929], [8.028, 4.007, 9.929], [8.028, 8.022, 9.929], [4.014, 4.007, 9.929], [2.006, 8.019, 11.392], [6.021, 4.004, 11.392], [6.021, 8.019, 11.392], [2.006, 4.004, 11.392], [2.007, 1.995, 13.06], [6.021, 1.995, 13.06], [6.021, 6.01, 13.06], [2.007, 6.01, 13.06], [4.014, 4.002, 13.294], [8.028, 8.017, 13.294], [4.014, 8.017, 13.294], [8.028, 4.002, 13.294], [2.006, 8.017, 15.068], [6.021, 8.017, 15.068], [6.021, 4.002, 15.068], [2.006, 4.002, 15.068], [4.014, 1.995, 15.118], [8.028, 6.01, 15.118], [8.028, 1.995, 15.118], [4.014, 6.01, 15.118], [4.014, 4.002, 17.124], [4.014, 8.016, 17.124], [8.028, 4.002, 17.124], [8.028, 8.016, 17.124], [6.021, 6.009, 17.084], [6.021, 1.994, 17.084], [2.006, 6.009, 17.084], [2.006, 1.994, 17.084], [4.014, 6.008, 19.081], [4.014, 1.994, 19.081], [8.028, 6.008, 19.081], [8.028, 1.994, 19.081], [6.021, 4.001, 19.056], [6.021, 8.016, 19.056], [2.006, 4.001, 19.056], [2.006, 8.016, 19.056], [4.014, 4.001, 21.017], [4.014, 8.016, 21.017], [8.028, 4.001, 21.017], [8.028, 8.016, 21.017], [6.021, 6.008, 21.052], [6.021, 1.994, 21.052], [2.006, 6.008, 21.052], [2.006, 1.994, 21.052]]}}], "notes_on_the_results": {"notes": ["in cell 1 the two interfaces together are rich in the semiconductor's anions, as the search could choose among a face's endings and add atoms; a real contact with fewer to draw on could have another barrier", "the search could add or remove atoms at the chemical potentials given, as if from a reservoir, and the interface energy includes what that gained; had the two crystals been their only source, with pure elements left over or the alloy's proportions shifted, the same cells would give 1.36 J/m², or less if those elements reacted in turn", "along (001) this ordered alloy is a stack of pure planes, and the search tried only three of each face's four endings, so which parent compound's layer meets the contact, and a surplus of up to a plane, may come from that limit or from only a slight preference"]}, "run_times": ["structure search with the learned potential PET-MAD, 3 runs (118 to 158 atoms): 896 to 937 s each on 16 vCPUs (AMD EPYC).", "r²SCAN relaxation in our DFT code (124 atoms): 108 s on 16 vCPUs (AMD EPYC).", "r²SCAN single point in our DFT code (124 atoms): 504 s on 16 vCPUs (AMD EPYC)."]}